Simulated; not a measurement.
{"formula": "LaScO3", "space_group": "Pnma", "property": "relaxed structure and ground state", "method": {"name": "SCAN", "program": "VASP 6.6.1", "in_general": "The crystal is relaxed with density functional theory in VASP, a plane-wave PAW code, using SCAN, a meta-GGA functional, with spin. DFT starts from a learned potential's guess (PET-MAD or PET-OMat) where that lies near the starting structure, and from the starting structure too where the guess goes far. A few collinear magnetic orders are tried wherever a moment survives, and the relaxation keeps the starting symmetry unless such an order lowers it. All this is at 0 K, for perfectly ordered crystals, without zero-point energy, spin–orbit coupling, a Hubbard U or long-range dispersion forces. VASP gives the energies, forces and stresses, and our own optimiser moves the atoms and the cell, with the stress corrected for the finite cutoff."}, "structure": {"cell": {"a": 5.778, "b": 8.088, "c": 5.665}, "sites": [["La", "4c", 0.0422, 0.25, 0.4891], ["Sc", "4a", 0, 0, 0], ["O", "4c", 0.4692, 0.25, 0.5994], ["O", "8d", 0.2047, 0.5532, 0.7046]], "relaxed_in": "SCAN", "starting_structure": "a measured one from the Crystallography Open Database", "before_relaxation": {"space_group": "Pnma", "cell": {"a": 5.791, "b": 8.095, "c": 5.68}, "sites": [["La", "4c", 0.0428, 0.25, 0.49], ["Sc", "4a", 0, 0, 0], ["O", "4c", 0.4723, 0.25, 0.5968], ["O", "8d", 0.2042, 0.5521, 0.7073]]}}, "values": {"volume_Å3_per_atom": 13.24, "density_g_per_cm3": 5.82, "formation_energy_eV_per_atom": -3.881, "band_gap_eV": 4.55, "least_direct_gap_eV": 4.55, "magnetic_order": "none"}, "measured": ["Measured at an unlisted temperature: a = 5.791 Å, b = 8.095 Å and c = 5.680 Å (Liferovich and Mitchell, Journal of Solid State Chemistry 177, 2188, 2004; COD 1532823). The relaxed volume is 0.6% smaller. In the measured cell, the relaxed fractional coordinates put every atom within 0.03 Å of its measured place."], "notes_on_the_results": {"notes": ["Relaxed LaScO₃: space group Pnma, 20 atoms in the primitive cell, 13.24 Å³ per atom, 5.82 g/cm³", "Neighbours: La has 8 O at 2.37 to 2.90 Å [2 more O at 3.36 to 3.37 Å]. Sc has 6 O (2 at 2.09 and 4 at 2.11 Å) [ScO₆ octahedron]. O1 has 2 Sc at 2.11 Å (147° apart) and 2 La at 2.37 and 2.54 Å. O2 has 2 Sc at 2.09 and 2.11 Å (149° apart) and 3 La (1 at 2.40, 1 at 2.70 and 1 at 2.90 Å). The shortest La–Sc distance is 3.33 Å and La–La 3.96 Å.", "Formation energy: −3.881 eV per atom, from double hcp La (space group P6_3/mmc), hcp Sc (space group P6_3/mmc, ferromagnetic in SCAN, unlike the real metal) and O₂ molecules.", "Magnetism: no moments survive from a start with parallel spins.", "Band gap (SCAN): 4.55 eV, direct, at Γ."]}, "run_times": {"this_calculation": ["VASP, SCAN single point, 2 runs (20 atoms): 30 min (90 k-points) and 34 min (24 k-points, spin-polarised, light settings) on 4 vCPUs.", "The learned potential PET-OMat, finite-difference Hessian to precondition DFT's relaxation (20 atoms): 13 s on 4 vCPUs (AMD EPYC).", "VASP, SCAN relaxation (20 atoms, 24 k-points, 6 steps): 25 min on 16 vCPUs (Intel Xeon).", "VASP, SCAN single point with band energies (20 atoms, 36 k-points, bands at 106 k-points): 14 min on 16 vCPUs (AMD EPYC).", "Together these used 15 vCPU-hours."]}}